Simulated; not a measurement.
{"formula": "CrMnPt2", "space_group": "Pmmm", "property": "orbital make-up of the electronic states", "method": {"name": "r²SCAN, with Löwdin's projections of the states", "program": "our DFT code", "known_error": "In our tests on 61 crystals, our DFT code and VASP agreed within 0.05 eV on a centre and 1 point on a share nine times in ten, but another choice of orbitals often changes a share by 10 to 60% of itself, and typically moves a centre by 0.1 eV, or by 0.3 for an early metal's d and 0.7 for a metal's p."}, "notes": ["Our DFT code projects the states on free atoms' orbitals, made orthogonal by Löwdin's method, and our own script averages over energy, so counts and shares are approximate.", "A shell's centre is the mean energy of the middle 80% of its filled states, over all its element's atoms, and its marks are the means around their 10% and 90% points. Its count includes its share of the bonds, so a formally empty shell has one too.", "Energies are from the Fermi level, and states are counted down to −12 eV, or −17 for Cr 3d. A shell may have gaps between its marks, so its centre is a mean and needn't be a level. Weight in a distant band can pull a mark far out, and the centre too.", "Densities of states are of both spins, and are converged to about 5%, except beside narrow peaks and in dips. Those at the Fermi level are averaged over about 0.1 eV, so beside a steep edge they take in its tail.", "The rest of the states lies in shells that aren't named, such as most elements' outer s, or in no orbital, as between the atoms. Most metals' empty p shells aren't projected on, so their neighbours' counts and shares take in part of that weight.", "These states are calculated without spin–orbit coupling, which would split Pt 5d.", "The remaining notes are on the crystal's structure and ground state.", "r²SCAN puts the magnetic metals Cr, Fe and Co too low in energy beside many of their compounds, so one that has been made can seem unstable, most of all where that element is among its competing phases.", "r²SCAN can give a metal moments that are too large, or that the real one lacks, and can choose the wrong order."], "structure": {"cell": {"a": 2.776, "b": 3.765, "c": 5.547}, "sites": [["Cr", "1a", 0, 0, 0], ["Mn", "1c", 0, 0, 0.5], ["Pt", "2t", 0.5, 0.5, 0.2506]], "relaxed_in": "r²SCAN", "starting_structure": "a calculated one from the Alexandria database"}, "values": {"filled_shells": {"Cr 3d": {"electrons_per_atom": 4.9, "centre_eV": -2.03, "lower_mark_eV": -4.9, "upper_mark_eV": -0.4}, "Mn 3d": {"electrons_per_atom": 5.5, "centre_eV": -3.19, "lower_mark_eV": -5.3, "upper_mark_eV": -1.4}, "Pt 5d": {"electrons_per_atom": 9.0, "centre_eV": -3.7, "lower_mark_eV": -5.7, "upper_mark_eV": -1.4}}, "states_at_the_fermi_level_per_eV_per_atom": 0.53, "mean_states_per_eV_per_atom_in_ranges_from_the_fermi_level": {"−1.5 to 0 eV": 0.9, "−0.3 to 0 eV": 0.74, "0 to 0.3 eV": 0.5, "0 to 1.5 eV": 0.3}, "shares_at_the_fermi_level_percent": {"Pt 5d": 39, "Cr 3d": 39, "Mn 3d": 10, "the rest": 12}, "states_at_the_fermi_level_per_eV_per_atom_of_its_element": {"Cr 3d": 0.82, "Mn 3d": 0.21, "Pt 5d": 0.42}}, "ground_state": {"method": "r²SCAN", "program": "our DFT code", "energy_above_hull_meV_per_atom": 30, "magnetic_order": "antiferromagnetic"}, "notes_on_the_results": {"notes": ["Within 1.5 eV of the Fermi level the density of states, per eV and atom and averaged over about 0.1 eV, is highest (1.22) at the lower end of that range. Within 1.5 eV of the Fermi level it is lowest (0.066) at +0.70 eV.", "The remaining notes are on the crystal's structure and ground state.", "The crystal lies 30 meV per atom above another structure of this formula, one from our own calculations in space group P4/mmm."]}, "run_times": {"this_property": ["Our DFT code, r²SCAN single point with density of states (8 atoms, 490 k-points, 2,448-point k-mesh for the density of states, spin-polarised): 1.8 min on 16 vCPUs (Intel Xeon)."]}}